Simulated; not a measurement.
{"subject": "A step of wet etching: the Ge–Si bond of GeH₂–Si on an edge of a ten-atom cage cut from silicon and capped with H, as on a (100) face, with Si elsewhere, attacked in water by HF, with 3 further water molecules", "context": "The cluster is a free molecule that stands for one site of SiGe, with no lattice to hold it. The etchant is met in dilute HF. Clusters and etchants are crossed systematically, so this needn't be a workable etch, and one step's rate isn't a film's etch rate.", "cluster_smiles": "[SiH2]1[SiH]2[SiH2][SiH]3[SiH2][SiH]1[SiH2][SiH:2]([SiH2]2)[GeH2:1]3", "etchant_smiles": "[FH:3]", "numbered_atoms": "1 is the centre, 2 leaves it, and 3 or an atom like it attacks. Protons on N, O, S and halogens are free to move, so the names are of the starting forms.", "total_charge": 0, "method": {"search": "A learned potential (OrbMol-v2), with a correction for the solvent that we fitted to DFT, searched at random for the complexes, intermediates and saddles, with protons passing directly or by way of the other molecules. It kept only paths on which the named etchant breaks the named bond, though a water may bind the centre too, and which leave the cluster's other bonds whole. So an attack by another of the molecules, on another bond or on a capping group may be faster. Most of that search ran on a quicker network that we taught to copy the potential, which then refined the lowest. All structures are closed shells, so no path by way of radicals, or of the solid's own electrons and holes, was searched.", "structures_and_vibrations": "B3LYP-D4 in PySCF, in a C-PCM continuum of water with SMD's radii (but at least 2 Å for metals), then converged the lowest candidates, followed each saddle downhill to both its ends by relaxations in short steps, and gave the vibrations, by differences of its forces. Its basis is def2-SVP on H to F, and def2-TZVP on heavier atoms without the main groups' f functions, with diffuse functions on N, chalcogens and halogens. Every structure, vibration and energy here is from DFT or beyond. ", "energies": "Final energies are single points by PySCF, in the def2-TZVPD basis with density fitting, in SMD's continuum of water at 25 °C, with SMD18's radii for Br and I and at least 2 Å for each metal. Elements past Kr have def2's scalar-relativistic core potentials, and there is no other relativity, no spin–orbit coupling and no counterpoise correction. The second continuum is C-PCM, with 1.2 times the van der Waals radii (1.32 Å for H, and at least 2.4 Å for metals) and no surface tensions. The values in a vacuum are on the same structures. There most ions with two or more negative charges don't bind their last electrons, which only the basis holds in.", "charges_and_bond_orders": "Charges, Wiberg's bond orders (both in intrinsic atomic orbitals) and frontier levels are ωB97M-V's in SMD. Atoms are numbered by their lines in that point's own structure, and angles are in degrees.", "free_energies": "A free energy adds to each method's energy the zero-point and thermal terms of a rigid rotor and harmonic oscillator, with Grimme's free-rotor entropy for soft modes, at 1 mol/L. Each state is the lowest arrangement that was found for it, with no symmetry number or entropy of conformers, so values are for one bond. Changes of conformer and of hydrogen bonds, the moves of protons away from an intermediate's centre or within the reactants' and products' complexes, and a metal's uptake of water are all taken to be fast.", "barriers_and_rates": "The barrier is the largest rise in free energy along the path, from the separate reactants, their complex, or any intermediate that is reached before that rise's top. B3LYP-D4, with estimated thermal terms, judges which minima off the path are so reached. But where such a minimum seemed deep enough to raise the barrier, and its way in lay within about 30 kJ/mol of that top, ωB97M-V at 25 °C settles it for all methods. Every method's barrier is along the path that is lowest by ωB97M-V, which needn't be its own lowest. Rates are Eyring's, with no tunnelling or recrossing. The continuum is that of pure water at 25 °C at every temperature, which is a rough stand-in for a hot or concentrated bath, and its own entropy is counted in the energy. Bringing molecules together costs a gas's entropy here, so a barrier from the separate reactants probably grows too fast with temperature, by roughly 15 kJ/mol in 100 K, and these rates give no reliable activation energy."}, "known_errors": "These calculations missed their check against measurements, in every method. On 31 measured rates of molecules in water, ωB97M-V's barriers are 13 kJ/mol (17%) off on average, which is over a hundredfold in rate. It orders 49 of 53 clearly different pairs of molecules' rates rightly, but its differences are about as far off as the measured ones are large. Against 19 etch rates of Si, Ge and their compounds, each taken as one site's barrier, it's 27 kJ/mol (30%) off, and orders only 16 of 21 clear pairs rightly, so it doesn't predict selectivities. Its 22 activation energies are 30 kJ/mol (51%) too low on average. No molecule tested an oxidation, fluoride's attack on Si, or any bond of Si or Ge but Si–O, and nothing tested HfO₂, ZrO₂, a low-k film or any III–V compound but AlN. For bonds of Ge, ωB97M-V rightly makes SiGe slower than Si in TMAH, but with a barrier 40 kJ/mol (46%) too high. That of Ge in H₂O₂ is 57 (83%) too high, which wrongly makes it slower than Si there, though it really etches far faster. In our own tests, three new searches in place of the one, with an earlier and less thorough way of following them up, moved 102 barriers by 4 kJ/mol (6%) on average, 13 of them by over 10, and by at most 26. Converging and vibrating the structures again in a triple-zeta basis on every atom moved 21 smaller cases' barriers by 1.2 kJ/mol (1.4%) on average, and by at most 4. The forces leave out the grid's response. Adding it, on a finer grid, moved 34 structures' free energies by 0.3 kJ/mol on average (0.4% of a typical barrier), and by at most 3.", "separate_reactants": {"about": "The zero of every level is the cluster alone at 1 mol/L, and the etchant together with its waters at 1 mol/L, each in the continuum.", "cluster": {"centre": "Ge10", "centre's_charge": 0.1, "centre's_neighbours": [{"atoms": "Ge10–Si8", "group": "SiH(Si)(Si), which leaves", "length_ang": 2.396, "bond_order": 0.99, "charge": 0.07}, {"atoms": "Ge10–Si4", "group": "SiH(Si)(Si)", "length_ang": 2.396, "bond_order": 0.99, "charge": 0.07, "angle_from_the_leaving_atom": 109}, {"atoms": "Ge10–H25", "group": "H", "length_ang": 1.546, "bond_order": 0.97, "charge": -0.06, "angle_from_the_leaving_atom": 110}, {"atoms": "Ge10–H26", "group": "H", "length_ang": 1.546, "bond_order": 0.97, "charge": -0.06, "angle_from_the_leaving_atom": 110}], "highest_filled_eV": -9.347, "lowest_empty_eV": 0.428}, "etchant_with_its_waters": {"molecules": "HF + 3 H₂O", "highest_filled_eV": -11.694}}, "mechanism": "direct: no adduct of the new group was found to lie on the path", "lowest_path_found": [{"point": "the reactants' complex", "molecules": "GeSi₉H₁₆ + HF + 3 H₂O", "free_energy_at_25_C_kJ_per_mol": {"ωB97M-V": 27.9, "PBE0-D3(BJ)": 25.7, "r²SCAN-D4": 28.2, "LC-ωPBE-D3(BJ)": 26.0, "ωB97M-V in C-PCM": 38.9}, "energy_without_thermal_terms_by_ωB97M-V_kJ_per_mol": -22.1, "centre": "Ge10", "centre's_charge": 0.1, "centre's_neighbours": [{"atoms": "Ge10–Si8", "group": "SiH(Si)(Si), which leaves", "length_ang": 2.396, "bond_order": 0.99, "charge": 0.07}, {"atoms": "Ge10–Si4", "group": "SiH(Si)(Si)", "length_ang": 2.396, "bond_order": 0.99, "charge": 0.07, "angle_from_the_leaving_atom": 109}, {"atoms": "Ge10–H29", "group": "H", "length_ang": 1.547, "bond_order": 0.96, "charge": -0.07, "angle_from_the_leaving_atom": 110}, {"atoms": "Ge10–H30", "group": "H", "length_ang": 1.546, "bond_order": 0.97, "charge": -0.06, "angle_from_the_leaving_atom": 110}]}, {"point": "saddle 1", "what": "Between the two ends of its descents, Ge10–F11 forms, Ge10–Si8 breaks, H31 moves from F11 to O14, H33 moves from O12 to O13, H34 moves from O13 to Si8 and H37 moves from O14 to O12.", "unstable_mode_per_cm": "964i", "that_mode_mostly_changes": ["O13–H34", "Si8–H34"], "free_energy_at_25_C_kJ_per_mol": {"ωB97M-V": 175.9, "PBE0-D3(BJ)": 176.5, "r²SCAN-D4": 167.7, "LC-ωPBE-D3(BJ)": 185.0, "ωB97M-V in C-PCM": 189.1}, "energy_without_thermal_terms_by_ωB97M-V_kJ_per_mol": 127.5, "centre": "Ge10", "centre's_charge": 0.65, "centre's_neighbours": [{"atoms": "Ge10–Si8", "group": "SiH(Si)(Si), which leaves", "length_ang": 3.367, "bond_order": 0.13, "charge": -0.24}, {"atoms": "Ge10–Si4", "group": "SiH(Si)(Si)", "length_ang": 2.401, "bond_order": 0.96, "charge": 0.05, "angle_from_the_leaving_atom": 87}, {"atoms": "Ge10–F11", "group": "F", "length_ang": 1.873, "bond_order": 0.5, "charge": -0.6, "hydrogen_bonds_accepted": 1, "angle_from_the_leaving_atom": 173}, {"atoms": "Ge10–H29", "group": "H", "length_ang": 1.536, "bond_order": 0.94, "charge": -0.08, "angle_from_the_leaving_atom": 75}, {"atoms": "Ge10–H30", "group": "H", "length_ang": 1.53, "bond_order": 0.94, "charge": -0.07, "angle_from_the_leaving_atom": 83}], "other_changing_bonds": [{"atoms": "Si8–H34", "length_ang": 1.898, "bond_order": 0.46}, {"atoms": "O12–H33", "length_ang": 1.566, "bond_order": 0.17}, {"atoms": "O13–H33", "length_ang": 1.025, "bond_order": 0.66}, {"atoms": "O13–H34", "length_ang": 1.225, "bond_order": 0.41}]}, {"point": "the products' complex", "molecules": "GeSi₉H₁₇F + 3 H₂O", "free_energy_at_25_C_kJ_per_mol": {"ωB97M-V": 36.3, "PBE0-D3(BJ)": 57.3, "r²SCAN-D4": 50.0, "LC-ωPBE-D3(BJ)": 47.5, "ωB97M-V in C-PCM": 55.1}, "energy_without_thermal_terms_by_ωB97M-V_kJ_per_mol": -2.7, "centre": "Ge10", "centre's_charge": 0.73, "centre's_neighbours": [{"atoms": "Ge10–Si8", "group": "SiH₂(Si)(Si), which leaves", "length_ang": 4.796, "bond_order": 0, "charge": 0.21}, {"atoms": "Ge10–Si4", "group": "SiH(Si)(Si)", "length_ang": 2.393, "bond_order": 0.97, "charge": 0.05}, {"atoms": "Ge10–F11", "group": "F", "length_ang": 1.835, "bond_order": 0.56, "charge": -0.58, "hydrogen_bonds_accepted": 1}, {"atoms": "Ge10–H29", "group": "H", "length_ang": 1.538, "bond_order": 0.95, "charge": -0.07}, {"atoms": "Ge10–H30", "group": "H", "length_ang": 1.532, "bond_order": 0.94, "charge": -0.09}], "imaginary_modes_counted_as_real_per_cm": ["12i"]}], "barrier": {"at_25_C_kJ_per_mol": {"ωB97M-V": 175.9, "PBE0-D3(BJ)": 176.5, "r²SCAN-D4": 167.7, "LC-ωPBE-D3(BJ)": 185.0, "ωB97M-V in C-PCM": 189.1}, "range_over_the_methods_kJ_per_mol": 21.4, "that_range_as_percent_of_ωB97M-V's_barrier": 12, "by_ωB97M-V_it_runs": "from the separate reactants to saddle 1", "its_parts_by_ωB97M-V_kJ_per_mol": {"energy_in_a_vacuum": 141.5, "the_continuum": -14.0, "zero_point_energy": -4.0, "thermal_enthalpy": 1.2, "minus_T_times_entropy": 51.2}, "the_same_rise_by_the_structures'_B3LYP-D4_kJ_per_mol": 185.8}, "rates": [{"celsius": 25, "barrier_by_ωB97M-V_kJ_per_mol": 175.9, "log10_of_the_rate_per_second_with_1_mol_per_L_of_etchant": {"ωB97M-V": -18.0, "PBE0-D3(BJ)": -18.1, "r²SCAN-D4": -16.6, "LC-ωPBE-D3(BJ)": -19.6, "ωB97M-V in C-PCM": -20.3}, "log10_of_the_dilute_rate_constant_from_the_separate_reactants_by_ωB97M-V_L_per_mol_s": -18.0}, {"celsius": 80, "barrier_by_ωB97M-V_kJ_per_mol": 185.9, "log10_of_the_rate_per_second_with_1_mol_per_L_of_etchant": {"ωB97M-V": -14.6, "PBE0-D3(BJ)": -14.7, "r²SCAN-D4": -13.4, "LC-ωPBE-D3(BJ)": -16.0, "ωB97M-V in C-PCM": -16.6}}], "net_reaction": {"about": "That bond's reaction with the neutral reagent, between separate molecules in the continuum with no explicit water, each at 1 mol/L but for water, which is pure. Against eight measured equilibria, ωB97M-V's net reactions are 28 kJ/mol (109%) too favourable for the four in which HF replaces a borate's OH, and 6 (47%) off on average for the rest. Against the NBS tables (Wagman et al., J. Phys. Chem. Ref. Data 11, Suppl. 2, 1982), ωB97M-V in SMD hydrates a lone HF 14 kJ/mol (43%) too weakly, and a water 4 kJ/mol (16%) too strongly, which by itself makes the side with HF too high.", "smiles": "F + [SiH2]1[SiH]2[SiH2][SiH]3[SiH2][SiH]1[SiH2][SiH]([SiH2]2)[GeH2]3 >> [F][GeH2][SiH]1[SiH2][SiH]2[SiH2][SiH2][SiH2][SiH]([SiH2]2)[SiH2]1", "free_energy_at_25_C_kJ_per_mol": {"ωB97M-V": 11.3, "PBE0-D3(BJ)": 28.0, "r²SCAN-D4": 15.9, "LC-ωPBE-D3(BJ)": 22.0, "ωB97M-V in C-PCM": 18.0}, "energy_without_thermal_terms_by_ωB97M-V_kJ_per_mol": -19.0}, "other_saddles_or_held_points": {"about": "These are the structures' own B3LYP-D4 energies, with no thermal terms, above the reactants' complex. None is on the paths above.", "list": [{"between": ["the products' complex", "an intermediate with the bond broken and a new group on the centre"], "is_a_saddle": true, "energy_kJ_per_mol": 147.7, "changing_bonds_ang": ["Si–H 1.92", "O–H 1.17"]}, {"between": ["the products' complex", "an intermediate with the bond broken and nothing in its place"], "is_a_saddle": true, "energy_kJ_per_mol": 149.5, "changing_bonds_ang": ["Ge–F 2.37"]}, {"between": ["the reactants' complex", "an intermediate with the bond broken and a new group on the centre"], "is_a_saddle": false, "energy_kJ_per_mol": 175.2, "changing_bonds_ang": ["Si–Ge 5.11"]}, {"between": ["the reactants' complex", "an intermediate with the bond broken and nothing in its place"], "is_a_saddle": true, "energy_kJ_per_mol": 183.2, "changing_bonds_ang": ["Si–Ge 2.67", "Si–H 1.76", "F–H 1.39"]}]}, "starts_in_the_search": 8353, "series": ["MH₂–M′ in a ten-atom cage, as on a (100) face, in which what changes is the elements", "GeH₂–Si on an edge of a ten-atom cage cut from silicon and capped with H, as on a (100) face, with Si elsewhere with each etchant"], "structures_ang": {"the separate cluster": ["Si -1.157 -1.137 -2.160", "Si 0.671 -2.024 -0.984", "Si 0.040 -2.414 1.244", "Si -0.646 -0.408 2.247", "Si -2.456 0.486 1.051", "Si -1.829 0.885 -1.177", "Si -0.043 2.409 -1.254", "Si 1.802 1.543 -0.092", "Si 2.450 -0.494 -1.059", "Ge 1.169 1.155 2.187", "H -0.777 -0.907 -3.582", "H -2.287 -2.108 -2.142", "H 1.094 -3.309 -1.613", "H 1.189 -2.989 1.999", "H -1.069 -3.408 1.279", "H -1.052 -0.662 3.660", "H -2.900 1.759 1.685", "H -3.605 -0.462 1.080", "H -2.992 1.444 -1.928", "H 0.325 2.670 -2.674", "H -0.459 3.704 -0.647", "H 2.934 2.512 -0.148", "H 3.623 -1.048 -0.326", "H 2.860 -0.278 -2.475", "H 0.742 2.484 2.850", "H 2.373 0.596 2.980"], "the reactants' complex": ["Si -1.615 2.913 1.268", "Si 0.121 1.952 0.013", "Si 1.632 0.917 1.483", "Si 0.540 -0.763 2.703", "Si -1.217 0.192 3.931", "Si -2.735 1.242 2.479", "Si -3.633 -0.330 0.983", "Si -1.916 -1.294 -0.294", "Si -0.805 0.397 -1.481", "Ge -0.381 -2.380 1.192", "F 1.749 -2.570 -3.606", "O 2.732 -1.833 -1.527", "O 3.382 0.615 -2.389", "O 2.093 -0.036 -4.740", "H -2.572 3.605 0.360", "H -1.060 3.929 2.206", "H 0.831 3.016 -0.757", "H 2.179 1.940 2.418", "H 2.775 0.338 0.726", "H 1.503 -1.425 3.629", "H -0.680 1.193 4.895", "H -1.918 -0.863 4.716", "H -3.838 1.856 3.275", "H -4.617 0.342 0.089", "H -4.357 -1.388 1.742", "H -2.491 -2.289 -1.245", "H 0.255 -0.192 -2.339", "H -1.773 1.098 -2.371", "H 0.750 -3.065 0.389", "H -1.113 -3.483 1.989", "H 2.968 -0.880 -1.710", "H 2.078 -1.822 -0.810", "H 2.144 -2.287 -2.704", "H 2.904 0.524 -3.250", "H 2.978 1.378 -1.948", "H 1.870 -0.948 -4.461", "H 1.236 0.403 -4.854"], "saddle 1": ["Si -3.768 0.956 -0.649", "Si -1.930 1.136 -2.095", "Si -0.077 2.004 -0.936", "Si 0.345 1.136 1.210", "Si -1.652 0.945 2.425", "Si -3.133 -0.375 1.176", "Si -2.145 -2.365 0.400", "Si -0.345 -2.093 -1.107", "Si -1.430 -1.013 -2.890", "Ge 1.386 -0.998 1.566", "F 2.285 -0.570 3.153", "O 3.740 0.963 -0.509", "O 2.370 -0.815 -1.791", "O 4.343 0.947 2.157", "H -4.216 2.295 -0.172", "H -4.907 0.336 -1.383", "H -2.243 2.099 -3.193", "H 1.145 1.918 -1.780", "H -0.325 3.453 -0.675", "H 1.265 2.090 1.895", "H -1.358 0.333 3.751", "H -2.250 2.289 2.662", "H -4.330 -0.698 2.008", "H -3.246 -3.120 -0.273", "H -1.759 -3.180 1.588", "H -0.152 -3.518 -1.564", "H -0.522 -0.877 -4.069", "H -2.688 -1.641 -3.393", "H 0.483 -2.122 2.095", "H 2.585 -1.513 0.766", "H 3.691 0.401 2.646", "H 3.399 1.856 -0.671", "H 2.857 -0.117 -1.220", "H 1.330 -1.218 -1.286", "H 2.125 -0.369 -2.622", "H 5.199 0.520 2.314", "H 3.928 0.925 0.465"], "the products' complex": ["Si 2.596 -2.596 -0.619", "Si 2.934 -1.017 1.084", "Si 1.560 -1.551 2.909", "Si -0.708 -1.603 2.292", "Si -1.066 -3.005 0.444", "Si 0.367 -2.506 -1.349", "Si -0.116 -0.391 -2.277", "Si 1.590 1.170 -1.849", "Si 2.441 1.167 0.341", "Ge -1.486 0.603 1.786", "F -3.259 0.373 1.371", "O -3.940 1.400 -1.102", "O -2.071 3.342 -1.712", "O -0.491 4.224 0.381", "H 3.510 -2.312 -1.760", "H 2.909 -3.959 -0.106", "H 4.355 -1.066 1.535", "H 1.752 -0.565 4.007", "H 1.909 -2.902 3.430", "H -1.531 -2.057 3.448", "H -0.822 -4.407 0.885", "H -2.486 -2.899 0.009", "H 0.152 -3.544 -2.399", "H -0.230 -0.542 -3.755", "H -1.425 0.096 -1.773", "H 2.728 0.803 -2.741", "H 1.468 1.790 1.281", "H 3.683 1.988 0.374", "H -1.554 1.601 2.954", "H -0.954 1.254 0.505", "H -2.717 2.627 -1.490", "H -3.804 0.674 -1.729", "H -3.737 1.009 -0.227", "H -1.504 2.959 -2.399", "H 1.141 2.538 -2.232", "H -0.142 3.440 0.830", "H -1.052 3.863 -0.345"]}, "run_times": ["search by a learned potential (OrbMol-v2) plus a model of solvation (37 atoms): 779 s on 32 vCPUs (AMD EPYC).", "convergence of saddles, with the descents to their ends, by B3LYP-D4 in C-PCM water, in PySCF, 5 runs (37 atoms): 1,794 to 5,728 s each on 16 vCPUs (AMD EPYC, Intel Xeon).", "relaxation of the lowest candidates by B3LYP-D4 in C-PCM water, in PySCF, 4 runs (26 to 37 atoms): 74 to 1,535 s each on 16 vCPUs (AMD EPYC, Intel Xeon).", "vibrations by B3LYP-D4 in C-PCM water, in PySCF, 8 runs (26 to 37 atoms): 820 to 1,622 s each on 32 vCPUs (AMD EPYC, Intel Xeon).", "def2-TZVPD single points in PySCF, in four functionals in SMD water, and in ωB97M-V also in C-PCM and a vacuum, 6 runs (37 atoms): 800 to 1,084 s each on 16 vCPUs (AMD EPYC, Intel Xeon).", "search by a learned potential (OrbMol-v2) plus a model of solvation, 3 runs (11 to 28 atoms): 41 to 260 s each on 16 vCPUs (AMD EPYC, Intel Xeon).", "relaxation of the lowest candidates by B3LYP-D4 in C-PCM water, in PySCF, 2 runs (2 to 11 atoms): 12 to 117 s each on 4 vCPUs (AMD EPYC).", "vibrations by B3LYP-D4 in C-PCM water, in PySCF, 2 runs (2 to 11 atoms): 7 to 113 s each on 4 vCPUs (AMD EPYC).", "search by a learned potential (OrbMol-v2) plus a model of solvation (2 atoms): 11 s on 4 vCPUs (AMD EPYC).", "def2-TZVPD single points in PySCF, in four functionals in SMD water, and in ωB97M-V also in C-PCM and a vacuum, 2 runs (26 to 28 atoms): 373 to 729 s each on 8 vCPUs (AMD EPYC).", "def2-TZVPD single points in PySCF, in four functionals in SMD water, and in ωB97M-V also in C-PCM and a vacuum, 2 runs (2 to 11 atoms): 11 to 71 s each on 4 vCPUs (AMD EPYC)."]}